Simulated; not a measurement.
{"formula": "BaHo2PdO5", "space_group": "P4/mbm", "property": "quasiparticle band gap", "method": {"name": "G₀W₀ from r²SCAN, without phonons or spin–orbit coupling", "program": "our DFT code", "known_error": "In our tests on nine compounds of Fe, Co, Ni, Ru or Pt without moments, whose gaps are under 3 eV, G₀W₀ from r²SCAN missed the measured gap by 0.25 eV on average, and was usually too wide."}, "notes": ["The 4f electrons of Ho are held in the core, so this is the gap between the other bands, and any 4f level inside it is missed. There is no harder PAW file with that core, so every run has the usual one for Ho.", "Excitons absorb light below this gap: by some tens of meV in a covalent semiconductor, by up to several tenths of an eV in an oxide, and by 1 to 4 eV where molecular ions or separate groups, such as NO₂⁻ or VO₄³⁻, hold them.", "Our DFT code gives the quasiparticle levels, and our own scripts extrapolate them in plane waves and k-points and interpolate them onto a denser mesh of k-points.", "Coordinates of k are in the reciprocal axes of the conventional cell.", "The remaining notes are on the crystal's structure and ground state.", "Ho is calculated as trivalent, with its 4f electrons held in the core, so their moment and levels are left out. Its PAW file is pslibrary's, regenerated with an added f projector that was set by agreement with VASP."], "values": {"band_gap_eV": 4.07, "gap_type": "indirect", "valence_top_at": "Z", "conduction_bottom_at": "near k = (0.29, 0.29, 0.5)", "least_direct_gap_eV": 4.2, "least_direct_gap_at": "near k = (0.2, 0.2, 0.47)", "numerical_error_eV": 0.08, "quasiparticle_weight_at_valence_top": 0.76, "quasiparticle_weight_at_conduction_bottom": 0.77, "gap_between_the_same_states_in_r²SCAN_eV": 2.47, "gap_between_the_same_states_with_bare_exchange_eV": 12.7}, "structure": {"cell": {"a": 6.48, "c": 5.847}, "sites": [["Ba", "2a", 0, 0, 0], ["Ho", "4h", 0.1731, 0.6731, 0.5], ["Pd", "2d", 0, 0.5, 0], ["O", "2b", 0, 0, 0.5], ["O", "8k", 0.3592, 0.8592, 0.2603]], "relaxed_in": "r²SCAN", "starting_structure": "a measured one from the Crystallography Open Database"}, "ground_state": {"method": "r²SCAN", "program": "our DFT code", "energy_above_hull_meV_per_atom": 3, "band_gap_eV": 2.47, "magnetic_order_without_4f_moments": "none"}, "notes_on_the_results": {"notes": ["On 32 k-points, with the screening and the empty bands cut off at 100 eV, G₀W₀'s gap is an unconverged 4.03 eV. Extrapolating the mesh, from 16 and 32 points, changes that by 0.00 eV. Extrapolating the basis, by runs with harder PAW files and cutoffs of up to 260 eV on a coarser mesh, and by a remainder that is fitted to higher cutoffs in small cells, changes it by +0.04 eV. An edge lies between the mesh's points, where the correction is interpolated. The numerical error is about ±0.08 eV, mostly from the basis."]}, "run_times": {"this_property": ["Our DFT code, G₀W₀@r²SCAN quasiparticle energies with their ground state, 4 runs (18 atoms): from 18 s (2 k-points, 637 bands, 100 eV screening cutoff) to 1.7 min (16 k-points, 637 bands, 100 eV screening cutoff) on 4 vCPUs (Intel Xeon), summing to 3.8 min.", "Our DFT code, G₀W₀@r²SCAN quasiparticle energies with their ground state, 2 runs (18 atoms): 23 s (32 k-points, 637 bands, 100 eV screening cutoff) and 23 s (2 k-points, 2,417 bands, 260 eV screening cutoff) on 16 vCPUs (AMD EPYC).", "Our DFT code, r²SCAN single point with band energies (18 atoms, 36 k-points, bands at 5 k-points): 16 s on 4 vCPUs (Intel Xeon).", "Together these used 28 vCPU-minutes."]}}